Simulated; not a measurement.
{"formula": "ZnSi0.5Ge0.5N2", "space_group": "Pna2_1", "property": "random alloy", "of": {"alloy": "ZnSi1-xGexN2", "x": 0.5}, "method": {"name": "r²SCAN on a special quasirandom cell of 128 atoms, at 0 K and without the entropy of mixing; the gap is HSE06's without spin–orbit coupling, self-consistent on one k-point, plus what a dense mesh adds in the end members, and with degenerate band edges averaged", "program": "The DFT code, and icet 4.0 for the arrangement", "known_error": "In our tests on crystals other than halides to which it gave 4 to 6 eV, HSE06 missed 14 measured band gaps by 0.4 eV on average, nearly always too narrow, and 28 edges of absorption by as much, either way; in 15 alloys, mostly of tetrahedral semiconductors, its bowing was 0.2 eV off on average."}, "notes": ["The distances are means over each shared site's 4 nearest atoms.", "The formation energy is relative to hcp Zn, diamond Ge, diamond Si and N₂ molecules."], "structure": {"cell": {"a": 5.34, "b": 6.338, "c": 5.104}, "sites": [["Zn", "4a", 0.0837, 0.1246, 0], [{"Si": 0.5, "Ge": 0.5}, "4a", 0.0746, 0.6253, 0.0009], ["N", "4a", 0.0607, 0.6045, 0.3532], ["N", "4a", 0.1027, 0.1461, 0.3991]], "relaxed_in": "r²SCAN", "starting_structure": "one between the relaxed ZnSiN2 and ZnGeN2, both begun in the structure of ZnSiN2, which is a calculated one from the Materials Project"}, "values": {"band_gap_eV": 4.1, "band_gap_with_spin_orbit_eV": 4.1, "gap_type": "direct", "valence_top_at": "Γ", "conduction_bottom_at": "Γ", "bowing_at_this_x_eV": 0.43, "end_members_gaps_in_this_structure_eV": {"ZnSiN2": 4.85, "ZnGeN2": 3.25}, "mixing_energy_meV_per_atom": 6.9, "interaction_parameter_eV_per_shared_site": 0.11, "formation_energy_eV_per_atom": -0.645, "density_g_per_cm3": 5.53, "volume_Å3_per_atom": 10.8, "volume_above_vegards_law_percent": 0.0, "mean_nearest_neighbour_distances_Å": {"Si–N": 1.75, "Ge–N": 1.85}}, "ground_state": {"method": "r²SCAN", "program": "dft", "energy_above_hull_meV_per_atom": 7}, "notes_on_the_results": {"notes": ["The bowing is of the gap at Γ, which is 5.17 eV in ZnSiN2 and 3.25 in ZnGeN2.", "The structure is the supercell's average, in ZnSiN2's symmetry, and the atoms lie up to 0.10 Å from its sites. A learned potential took the relaxation's first steps, and DFT finished it.", "Another structure of this formula, one from the Materials Project in space group P2_1, lies 1 meV per atom below the crystal, which counts as a tie, and has nearly the same volume."]}, "run_times": {"this_property": ["r²SCAN single point, 2 runs (16 atoms): 12 s (72 k-points, spin-polarised) and 28 s (240 k-points) on 4 vCPUs.", "r²SCAN relaxation (16 atoms, 72 k-points, 4 steps): 12 s on 4 vCPUs (Intel Xeon 6975P-C).", "r²SCAN single point with band energies (16 atoms, 72 k-points, bands at 93 k-points): 5 s on 16 vCPUs (AMD EPYC).", "r²SCAN single point with band energies, 3 runs (16 atoms, 72 k-points): from 6 s (bands at 17 k-points) to 11 s (bands at 10 k-points) on 4 vCPUs (AMD EPYC), summing to 24 s.", "The learned potential PET-MAD, first guess at the structure, which DFT may not use (16 atoms): 15 s on 4 vCPUs (AMD EPYC).", "r²SCAN single point, 4 runs (16 atoms): from 23 s (54 k-points, spin-polarised) to 49 s (64 k-points) on 4 vCPUs (Intel Xeon), summing to 2.0 min.", "r²SCAN relaxation (16 atoms, 54 k-points, 4 steps): 16 s on 4 vCPUs (Intel Xeon).", "r²SCAN relaxation (128 atoms, 2×2×2 k-mesh, 4 steps): 40 s on 16 vCPUs (AMD EPYC).", "r²SCAN single point with band energies, 2 runs: 12 s (16 atoms, 54 k-points, bands at 93 k-points) and 49 s (128 atoms, 1 k-point, bands at 5 k-points) on 16 vCPUs (Intel Xeon).", "r²SCAN single point with band energies, 3 runs (16 atoms, bands at 4 k-points): from 8 s (8 k-points) to 19 s (54 k-points) on 4 vCPUs (Intel Xeon), summing to 38 s.", "The learned potential PET-MAD, relaxations of the shaken end members, with the choice of their supercell (128 atoms): 50 s on 4 vCPUs (AMD EPYC).", "HSE06 single point with band energies, 4 runs (16 atoms, bands at 4 k-points): from 18 s (8 k-points) to 27 s (36 k-points) on 16 vCPUs, summing to 88 s.", "icet and the learned potential PET-MAD, search for a special quasirandom structure, and its relaxation to start DFT from (128 atoms): 44 s on 4 vCPUs (AMD EPYC).", "r²SCAN+SOC single point with band energies, 2 runs (16 atoms, 8 k-points, bands at 4 k-points): 16 to 61 s each on 4 vCPUs (Intel Xeon).", "HSE06 single point with unfolded bands (128 atoms, 1 k-point, bands at 4 k-points): 28 min on 16 vCPUs (Intel Xeon).", "Together these used 8.8 vCPU-hours.", "Its runs, timed or not, include those on its pure end members."]}}